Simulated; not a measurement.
{"formula": "La3MgZn8", "space_group": "R3m", "property": "relaxed structure and formation energy", "method": {"name": "r²SCAN", "program": "dft", "known_error": "On alloys and other crystals with few anions or none in our tests, it missed measured formation enthalpies by 0.05 eV per atom and volumes by 1.5% on average. Its competing phases and elements may have used any of our builds. Put on one zero, their energies agreed within 0.13 meV per atom in nine of ten, but about one magnetic run in fifty ended in another state."}, "notes": ["A learned potential took the relaxation's first steps, and DFT finished it. No distortion of lower symmetry was looked for, except any that an order of spins or orbitals brings, so the crystal may be unstable against one.", "The hull is built from a list of measured and predicted phases of these elements, in the same method. Most of those were relaxed by a learned potential and then loosely by DFT, which in a few left the potential's cell as it was.", "The states at the Fermi level are averaged over about 0.1 eV.", "A label such as La1 counts that element's sites, in the structure's order.", "The formation energy is relative to double hcp La, hcp Mg and hcp Zn.", "Our list of phases has no other structure of this formula, so none was compared."], "values": {"formation_energy_eV_per_atom": -0.286, "energy_above_hull_meV_per_atom": 83, "cohesive_energy_eV_per_atom": 2.39, "band_gap_eV": 0.0, "states_at_fermi_level_per_eV_per_atom": 0.42, "unenhanced_sommerfeld_coefficient_mJ_per_K2_per_mol_of_atoms": 0.99, "density_g_per_cm3": 6.65, "volume_Å3_per_atom": 20.06, "magnetic_order": "none", "dimensions_of_bonding": 3, "is_polar": true, "nearest_neighbours_Å": {"Zn–Zn": 2.72, "Mg–Zn": 3.17, "La–Zn": 3.19}, "neighbours": {"La1": "12 Zn (3 at 3.19 and 9 at 3.24 Å), 3 Mg at 3.36 Å and 1 La at 3.41 Å", "La2": "12 Zn (3 at 3.25, 6 at 3.26 and 3 at 3.31 Å) and 4 La at 3.41 Å", "La3": "12 Zn (6 at 3.24, 3 at 3.26 and 3 at 3.33 Å), 1 Mg at 3.41 Å and 3 La at 3.41 Å", "Mg": "12 Zn (3 at 3.17, 3 at 3.24 and 6 at 3.26 Å) and 4 La (3 at 3.36 and 1 at 3.41 Å)", "Zn1": "6 Zn (3 at 2.72 and 3 at 2.78 Å), 3 La at 3.24 Å and 3 Mg at 3.24 Å [icosahedron]", "Zn2": "6 Zn (3 at 2.79 and 3 at 2.81 Å) and 6 La (3 at 3.25 and 3 at 3.26 Å) [icosahedron]", "Zn3": "6 Zn at 2.73 to 2.81 Å, 4 La (1 at 3.19, 2 at 3.24 and 1 at 3.31 Å) and 2 Mg at 3.26 Å [icosahedron]", "Zn4": "6 Zn at 2.72 to 2.79 Å, 1 Mg at 3.17 Å and 5 La (2 at 3.24, 2 at 3.26 and 1 at 3.33 Å) [icosahedron]"}, "lowest_mixture_of_other_formulas": [{"formula": "LaZn4", "space_group": "Cmcm", "share_of_atoms": 0.417, "formation_energy_eV_per_atom": -0.372, "structure_is_from": "the Materials Project"}, {"formula": "LaMgZn2", "space_group": "Fm-3m", "share_of_atoms": 0.333, "formation_energy_eV_per_atom": -0.341, "structure_is_from": "the Materials Project"}, {"formula": "LaZn2", "space_group": "Imma", "share_of_atoms": 0.25, "formation_energy_eV_per_atom": -0.4, "structure_is_from": "the Materials Project"}], "energy_above_that_mixture_meV_per_atom": 83}, "structure": {"cell": {"a": 5.534, "c": 27.227}, "sites": [["La", "3a", 0, 0, 0], ["La", "3a", 0, 0, 0.1254], ["La", "3a", 0, 0, 0.5029], ["Mg", "3a", 0, 0, 0.6281], ["Zn", "3a", 0, 0, 0.3145], ["Zn", "3a", 0, 0, 0.8131], ["Zn", "9b", 0.1646, 0.8354, 0.8983], ["Zn", "9b", 0.1671, 0.8329, 0.3955]], "relaxed_in": "r²SCAN", "before_relaxation": {"source": "a calculated one from the Alexandria database", "space_group": "R3m", "cell": {"a": 5.602, "c": 27.242}, "sites": [["La", "3a", 0, 0, 0], ["La", "3a", 0, 0, 0.1253], ["La", "3a", 0, 0, 0.5031], ["Mg", "3a", 0, 0, 0.6283], ["Zn", "3a", 0, 0, 0.3142], ["Zn", "3a", 0, 0, 0.8129], ["Zn", "9b", 0.1647, 0.8353, 0.898], ["Zn", "9b", 0.1673, 0.8327, 0.3958]]}}, "notes_on_the_results": {"notes": ["No lower state came from starting with parallel or opposed spins."]}, "run_times": {"relaxation_and_ground_state": ["The learned potential PET-MAD, first guess at the structure, which DFT may not use (12 atoms): 11 s on 4 vCPUs (Intel Xeon).", "r²SCAN single point, 9 runs (12 atoms): from 16 s (196 k-points, light settings) to 40 s (196 k-points, spin-polarised, light settings) on 4 vCPUs (Intel Xeon), summing to 4.8 min.", "r²SCAN single point, 2 runs (24 atoms, 98 k-points, spin-polarised, light settings): 11 to 12 s each on 16 vCPUs (AMD EPYC).", "r²SCAN relaxation (12 atoms, 196 k-points, 6 steps): 9 s on 16 vCPUs (AMD EPYC).", "r²SCAN single point with band energies (12 atoms, 196 k-points, bands at 98 k-points): 9 s on 16 vCPUs (AMD EPYC).", "Together these used 31 vCPU-minutes."]}}